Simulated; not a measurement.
{"formula": "C5H10N2O6", "space_group": "P2_1", "property": "Bader charges", "method": {"name": "r²SCAN+rVV10, with Bader's analysis of the density", "program": "our DFT code", "known_error": "In our tests on over 100 crystals, our DFT code's and VASP's mean charges of an element differed by 0.01 e in the median, and by about 0.3 e at most, in perchlorates, where our DFT code's match a calculation with all the electrons."}, "notes": ["Sites are numbered by element in the order of the structure's list, and are given only where an element's atoms differ by 0.05 e or more.", "A Bader charge is not an oxidation state: in a salt it's usually smaller, and in an alloy it also counts how the atoms share the space.", "Our own script averages the atoms' charges, and gives any maximum of the density on a bond between two like atoms of a non-metal or metalloid to those atoms.", "The remaining notes are on the crystal's structure and ground state.", "In a crystal of molecules, the gap in r²SCAN+rVV10 was typically 35 to 45% narrower than by G₀W₀ in our tests."], "values": {"mean_charges_e": {"C": 1.19, "H": 0.42, "O": -1.25, "N": -1.31}, "charges_of_unlike_sites_e": {"C1": 1.66, "C2": 2.03, "C3": -0.01, "C4": 1.7, "C5": 0.55, "H1": 0.66, "H2": 0.48, "H3": 0.48, "H4": 0.5, "H5": 0.49, "H6": 0.65, "H7": 0.1, "H8": 0.66, "H9": 0.11, "H10": 0.07, "O1": -1.27, "O2": -1.24, "O3": -1.26, "O4": -1.21, "O5": -1.28, "O6": -1.25}, "mean_basin_volumes_Å3": {"C": 5.6, "H": 3.4, "O": 16.4, "N": 17.2}}, "structure": {"cell": {"a": 6.609, "b": 6.799, "c": 8.763, "beta": 93.74}, "sites": [["C", "2a", 0.0804, 0, 0.0189], ["C", "2a", 0.2662, 0.5041, 0.4568], ["C", "2a", 0.3004, 0.0525, 0.0224], ["C", "2a", 0.3207, 0.9537, 0.7432], ["C", "2a", 0.3812, 0.1003, 0.869], ["H", "2a", 0.1182, 0.4033, 0.8487], ["H", "2a", 0.1306, 0.3312, 0.2896], ["H", "2a", 0.135, 0.6706, 0.2839], ["H", "2a", 0.2357, 0.2093, 0.4526], ["H", "2a", 0.2454, 0.7993, 0.4401], ["H", "2a", 0.3547, 0.3282, 0.7213], ["H", "2a", 0.3288, 0.1776, 0.0989], ["H", "2a", 0.3389, 0.675, 0.699], ["H", "2a", 0.3867, 0.9315, 0.0765], ["H", "2a", 0.4522, 0.5892, 0.1167], ["O", "2a", 0.0334, 0.4895, 0.0967], ["O", "2a", 0.0227, 0.9614, 0.1572], ["O", "2a", 0.27, 0.0033, 0.6122], ["O", "2a", 0.3253, 0.2939, 0.8275], ["O", "2a", 0.3546, 0.5064, 0.5893], ["O", "2a", 0.3433, 0.7715, 0.7898], ["N", "2a", 0.2184, 0.3325, 0.3882], ["N", "2a", 0.2276, 0.6722, 0.3801]], "relaxed_in": "r²SCAN+rVV10", "starting_structure": "a measured one from the Crystallography Open Database"}, "ground_state": {"method": "r²SCAN+rVV10", "program": "our DFT code", "energy_above_hull_meV_per_atom": 115, "magnetic_order": "none"}, "notes_on_the_results": {"notes": ["The remaining notes are on the crystal's structure and ground state.", "Its volume ends 5% smaller than in the measured structure from which it began. The calculation leaves out thermal and zero-point expansion."]}, "run_times": {"this_property": ["Our DFT code, r²SCAN+rVV10 single point with Bader charges (46 atoms, 96 k-points): 35 s on 16 vCPUs (Intel Xeon)."]}}